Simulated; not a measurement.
{"material": "Pnma Ni₃B(010) on P-3m1 NiTe₂(0001)", "family": "joints between two conductors", "design": {"substrate": "NiTe2", "film": "Ni3B", "fit": 1}, "method": "One abrupt interface between two stoichiometric slabs in vacuum, at 0 K, with the film strained to the substrate. Indices are on the axes of each space group's standard setting. Each crystal was relaxed beforehand in r²SCAN+rVV10 in VASP. The learned potential PET-MAD ranked its faces and endings, and with D3 chose the arrangement, and but for magnetic metals and some other magnets set the film's thinning and inner displacements and each slab's far face, which DFT holds as they are. r²SCAN+rVV10 in our DFT code (PAW, 480 eV, dipole correction) relaxed up to 6 Å on each side of the interface, and the same atoms of each slab alone, for up to three pairs of endings. The values are those of the pair with the highest work of separation less the cost of its two cuts, which is the potential's less what the bare slabs gain in DFT.", "check_against_measurements": {"summary": "The works were compared with published values for 30 pairs. The 6 pairs of solid elements, whose values rest on estimated surface energies, were 0.27 J/m² off (root mean square), but the 24 of a metal on a carbide, nitride or boride, mostly measured as liquid drops and then raised by 28% (the median by which the solid metals' calculated surface energies exceed their liquids' measured surface tensions), were 1.3 J/m² too high on average, and their differences hardly beat predicting none (1.15 against 1.26 J/m²). The work functions of 41 faces, nearly all of elements, were 0.31 eV off, and 0.11 eV too low on average. Works between other compounds, and the distance, are unchecked. About a fifth of the library was added after this comparison: most of its magnets, ordered alloys and semimetals, every crystal of over 24 atoms, and those with Pr, Nd or a noble gas.", "properties": {"work of separation": {"bar": "missed, with an error in a change of 1.18 J/m², against a bar of 0.45 and 1.44 for predicting no change", "least_change_taken_as_resolved": "1.45 J/m²"}, "contact potential": {"bar": "missed, with an error in a change of 0.41 eV, against a bar of 0.30 and 0.82 for predicting no change", "least_change_taken_as_resolved": "0.45 eV"}}}, "warnings": ["Nothing tests whether the two crystals would react, or whether this interface could be grown. Other faces, endings or oxygen contents can give very different values."], "substrate": {"formula": "NiTe2", "space_group": "P-3m1", "lattice_lengths_A": [3.849, 3.849, 5.288], "face": "(0001)", "cells_in_the_ending": 1, "outer_planes_before_relaxing": "Te, Ni at 1.3 Å, Te at 2.6 Å", "bare_work_function_eV": 4.68}, "film": {"formula": "Ni3B", "space_group": "Pnma", "lattice_lengths_A": [5.139, 6.54, 4.328], "face": "(010)", "cells_in_the_ending": 1, "outer_planes_before_relaxing": "Ni₂, Ni₂ at 0.8 Å, Ni₂B₂ at 2.0 Å", "note": "The lattice lengths are the unstrained crystal's, and the bare levels the strained film's.", "bare_work_function_eV": 4.91}, "fit": "4 cells of Ni₃B(010) on 7 of NiTe₂(0001), with [10-2] along [5-4-10], in 89.8 Å² and 191 atoms; the film is strained by +1.9% and −0.9% in the plane and −0.2% along its normal", "values": {"work_of_separation_J_per_m2": 2.77, "shortest_distance_across_A": 2.37, "contact_potential_eV": 0.23}, "standard_errors": {}, "definitions": {"work_of_separation_J_per_m2": "The energy to part the interface into two relaxed slabs, with the film still strained.", "shortest_distance_across_A": "The shortest distance between an atom of the substrate and one of the film.", "contact_potential_eV": "The film's work function less the substrate's, on the bare faces that join."}, "search": ["the learned potential PET-MAD, with D3's dispersion, relaxed 48 placings of 3 pairs of endings, and has a work of separation of 2.86 J/m² for this one", "NiTe₂ ends, before relaxing and in one cell of its face, in Te, Ni at 1.3 Å, Te at 2.6 Å", "Ni₃B ends, before relaxing and in one cell of its face, in Ni₂, Ni₂ at 0.8 Å, Ni₂B₂ at 2.0 Å"], "other_endings": ["in the same DFT with Ni₃B ending in Ni₂, Ni₂B₂ at 1.2 Å, Ni₂ at 2.5 Å, which ranks 0.16 J/m² behind: contact potential −0.29 eV and work of separation 2.42 J/m² (its joined cell's furthest atom, of Te, moved 0.60 Å)", "in the same DFT with Ni₃B ending in Ni₂B₂, Ni₂ at 1.2 Å, Ni₂ at 2.0 Å, which ranks 1.20 J/m² behind: contact potential +0.45 eV and work of separation 1.56 J/m² (its joined cell's furthest atom, of Te, moved 0.86 Å)"], "bonding": "shortest distance across 2.37 Å (Ni–Te, the film's atom first); contacts within 1.17 times their covalent radii and 0.7 Å of both atoms' shortest: Ni–Te 31.2 per nm² at 2.37–2.80 Å, Ni–Ni 3.3 per nm² at 2.65–2.75 Å", "structure": {"cell_A": [[-1.925, 10.0, 0.0], [-7.698, -6.667, 0.0], [0.0, 0.0, 40.32]], "symbols": "Te Ni Te Te Ni Te Te Ni Te Te Ni Te Te Ni Te Te Ni Te Te Ni Te Te Ni Te Te Ni Te Te Ni Te Te Ni Te Te Ni Te Te Ni Te Te Ni Te Te Ni Te Te Ni Te Te Ni Te Te Ni Te Te Ni Te Te Ni Te Te Ni Te Ni Ni B B Ni Ni Ni Ni Ni Ni B B Ni Ni Ni Ni Ni Ni B B Ni Ni Ni Ni Ni Ni B B Ni Ni Ni Ni Ni Ni B B Ni Ni Ni Ni Ni Ni B B Ni Ni Ni Ni Ni Ni B B Ni Ni Ni Ni Ni Ni B B Ni Ni Ni Ni Ni Ni B B Ni Ni Ni Ni Ni Ni B B Ni Ni Ni Ni Ni Ni B B Ni Ni Ni Ni Ni Ni B B Ni Ni Ni Ni Ni Ni B B Ni Ni Ni Ni Ni Ni B B Ni Ni Ni Ni Ni Ni B B Ni Ni Ni Ni Ni Ni B B Ni Ni Ni Ni", "substrate_atoms": 63, "positions_from_the_learned_potential_A": [[-3.85, -2.23, 6.84], [-5.77, -3.34, 8.17], [-5.77, -1.12, 9.45], [-3.85, -2.22, 12.18], [-5.77, -3.33, 13.49], [-5.77, -1.11, 14.79], [-3.92, -2.29, 17.39], [-5.8, -3.25, 18.83], [-5.77, -0.99, 20.22], [-5.77, 1.11, 6.84], [-7.7, -0.01, 8.17], [-7.7, 2.22, 9.45], [-5.77, 1.11, 12.18], [-7.7, -0.0, 13.49], [-7.7, 2.22, 14.79], [-5.8, 1.16, 17.44], [-7.74, 0.05, 18.79], [-7.68, 2.34, 20.2], [-1.92, 1.11, 6.84], [-3.85, -0.01, 8.17], [-3.85, 2.22, 9.45], [-1.92, 1.11, 12.18], [-3.85, -0.0, 13.49], [-3.85, 2.22, 14.79], [-1.79, 1.14, 17.36], [-3.86, -0.01, 18.52], [-3.69, 2.03, 20.11], [-3.85, 4.44, 6.84], [-5.77, 3.33, 8.17], [-5.77, 5.55, 9.45], [-3.85, 4.44, 12.18], [-5.77, 3.33, 13.49], [-5.77, 5.56, 14.79], [-3.81, 4.41, 17.55], [-5.69, 3.31, 18.89], [-5.62, 5.55, 20.41], [-7.7, 4.44, 6.84], [-1.92, 9.99, 8.17], [-7.7, -4.45, 9.45], [-7.7, 4.44, 12.18], [0.0, 0.0, 13.49], [-7.7, -4.44, 14.79], [-7.66, 4.51, 17.64], [-9.6, 3.27, 18.71], [-7.71, -4.02, 20.44], [-7.7, -2.23, 6.84], [-1.92, 3.33, 8.17], [-1.93, 5.55, 9.45], [-7.7, -2.22, 12.18], [-1.92, 3.33, 13.49], [-1.92, 5.56, 14.79], [-7.75, -2.15, 17.55], [-1.88, 3.26, 18.76], [-2.21, 5.94, 20.51], [-1.92, 7.77, 6.84], [-3.85, 6.66, 8.17], [-1.93, -1.12, 9.45], [-1.92, 7.78, 12.18], [-3.85, 6.67, 13.49], [-1.92, -1.11, 14.79], [-1.87, 7.73, 17.38], [-3.85, 6.68, 18.64], [-2.02, -1.08, 19.8], [-3.76, -0.26, 33.48], [-6.36, -1.14, 33.47], [-7.51, 1.35, 33.33], [-8.19, -1.75, 33.33], [-8.35, -0.07, 32.39], [-5.86, 0.95, 32.39], [-4.94, -1.16, 31.45], [-7.42, -2.18, 31.45], [-1.8, 5.71, 30.28], [-6.91, -0.06, 30.28], [-5.8, -2.48, 30.24], [-5.0, 0.49, 30.23], [-7.4, -2.18, 29.03], [-4.94, -1.14, 29.03], [-5.85, 0.99, 28.23], [-8.32, -0.06, 28.23], [-3.74, -0.24, 27.0], [-6.35, -1.12, 27.0], [-7.45, 1.28, 27.0], [-8.27, -1.68, 27.0], [-8.31, -0.07, 25.76], [-5.84, 0.98, 25.78], [-4.96, -1.14, 24.96], [-7.39, -2.18, 24.95], [-1.72, 5.66, 23.63], [-6.89, -0.08, 23.71], [-5.86, -2.41, 23.66], [-4.95, 0.53, 23.73], [-7.54, -2.23, 22.47], [-4.9, -1.09, 22.53], [-5.71, 1.1, 21.82], [-7.84, 0.02, 21.42], [-7.61, -3.59, 33.48], [-2.51, 2.19, 33.47], [-3.66, 4.68, 33.33], [-4.34, 1.59, 33.33], [-4.5, 3.27, 32.39], [-2.02, 4.28, 32.39], [-1.09, 2.18, 31.45], [-3.57, 1.15, 31.45], [-5.65, 2.38, 30.28], [-3.06, 3.27, 30.28], [-1.95, 0.85, 30.24], [-1.15, 3.82, 30.23], [-3.55, 1.15, 29.03], [-1.09, 2.19, 29.03], [-2.0, 4.32, 28.23], [-4.47, 3.28, 28.23], [-7.59, -3.57, 27.0], [-2.5, 2.21, 27.0], [-3.6, 4.61, 27.0], [-4.42, 1.65, 27.0], [-4.46, 3.3, 25.79], [-2.01, 4.35, 25.76], [-1.1, 2.19, 25.04], [-3.55, 1.2, 24.98], [-5.63, 2.43, 23.81], [-3.09, 3.36, 23.71], [-1.93, 0.78, 23.85], [-1.15, 3.77, 23.81], [-3.43, 1.26, 22.53], [-1.05, 2.09, 22.69], [-2.19, 3.72, 21.41], [-4.79, 3.4, 21.74], [-2.8, 6.41, 33.48], [-5.4, 5.52, 33.47], [-4.62, -1.98, 33.33], [-7.23, 4.92, 33.33], [-5.46, -3.4, 32.39], [-2.98, -2.38, 32.39], [-3.98, 5.51, 31.45], [-6.46, 4.48, 31.45], [-6.61, -4.29, 30.28], [-4.02, -3.39, 30.28], [-4.83, 4.19, 30.24], [-4.04, 7.16, 30.23], [-6.44, 4.48, 29.03], [-3.97, 5.53, 29.03], [-2.97, -2.34, 28.23], [-5.43, -3.39, 28.23], [-2.78, 6.43, 27.0], [-5.39, 5.55, 27.0], [-4.57, -2.06, 27.0], [-7.3, 4.99, 27.0], [-5.44, -3.38, 25.77], [-2.98, -2.36, 25.78], [-3.97, 5.56, 24.93], [-6.43, 4.52, 25.0], [-6.6, -4.27, 23.72], [-4.05, -3.33, 23.7], [-4.88, 4.28, 23.71], [-4.01, 7.18, 23.66], [-6.6, 4.58, 22.61], [-3.9, 5.54, 22.46], [-2.93, -2.31, 21.78], [-5.53, -3.28, 21.56], [-6.65, 3.07, 33.48], [-9.25, 2.19, 33.47], [-0.77, 1.35, 33.33], [-3.38, 8.25, 33.33], [-1.62, -0.07, 32.39], [-6.83, -5.72, 32.39], [-7.83, 2.18, 31.45], [-2.61, 7.82, 31.45], [-2.76, -0.95, 30.28], [-0.17, -0.06, 30.28], [-8.68, 0.85, 30.24], [-7.89, 3.82, 30.23], [-2.59, 7.82, 29.03], [-7.82, 2.19, 29.03], [-6.82, -5.68, 28.23], [-1.58, -0.06, 28.23], [-6.63, 3.09, 27.0], [-9.24, 2.21, 27.0], [-0.72, 1.28, 27.0], [-3.46, 8.32, 27.0], [-1.59, -0.07, 25.79], [-6.81, -5.66, 25.78], [-7.8, 2.19, 25.04], [-2.61, 7.76, 24.95], [-2.82, -0.96, 23.81], [-2.07, 9.84, 23.82], [-8.66, 0.85, 23.82], [-7.92, 3.82, 23.84], [-2.42, 7.69, 22.44], [-7.75, 2.17, 22.66], [-6.96, -5.96, 21.68], [-1.56, -0.16, 21.94]], "relaxed_positions_A": [[-3.85, -2.23, 6.84], [-5.77, -3.34, 8.17], [-5.77, -1.12, 9.45], [-3.85, -2.22, 12.18], [-5.77, -3.33, 13.49], [-5.77, -1.11, 14.79], [-3.93, -2.31, 17.37], [-5.81, -3.23, 18.83], [-5.76, -1.0, 20.2], [-5.77, 1.11, 6.84], [-7.7, -0.01, 8.17], [-7.7, 2.22, 9.45], [-5.77, 1.11, 12.18], [-7.7, 0.0, 13.49], [-7.7, 2.22, 14.79], [-5.8, 1.15, 17.4], [-7.73, 0.09, 18.76], [-7.64, 2.32, 20.19], [-1.92, 1.11, 6.84], [-3.85, -0.01, 8.17], [-3.85, 2.22, 9.45], [-1.92, 1.11, 12.18], [-3.85, 0.0, 13.49], [-3.85, 2.22, 14.79], [-1.76, 1.19, 17.38], [-3.85, -0.01, 18.5], [-3.7, 2.02, 20.09], [-3.85, 4.44, 6.84], [-5.77, 3.33, 8.17], [-5.77, 5.55, 9.45], [-3.85, 4.44, 12.18], [-5.77, 3.33, 13.49], [-5.77, 5.56, 14.79], [-3.82, 4.41, 17.52], [-5.69, 3.31, 18.85], [-5.6, 5.5, 20.4], [-7.7, 4.44, 6.84], [-1.92, 9.99, 8.17], [-7.7, -4.45, 9.45], [-7.7, 4.44, 12.18], [0.0, 0.0, 13.49], [-7.7, -4.44, 14.79], [-7.64, 4.51, 17.64], [-9.6, 3.31, 18.75], [-7.7, -4.05, 20.42], [-7.7, -2.23, 6.84], [-1.92, 3.33, 8.17], [-1.93, 5.55, 9.45], [-7.7, -2.22, 12.18], [-1.92, 3.33, 13.49], [-1.92, 5.56, 14.79], [-7.75, -2.13, 17.55], [-1.89, 3.31, 18.78], [-2.2, 5.91, 20.46], [-1.92, 7.77, 6.84], [-3.85, 6.66, 8.17], [-1.93, -1.12, 9.45], [-1.92, 7.78, 12.18], [-3.85, 6.67, 13.49], [-1.92, -1.11, 14.79], [-1.89, 7.78, 17.39], [-3.86, 6.68, 18.63], [-2.03, -1.08, 19.8], [-3.76, -0.27, 33.49], [-6.36, -1.15, 33.49], [-7.5, 1.34, 33.34], [-8.19, -1.76, 33.34], [-8.35, -0.08, 32.4], [-5.86, 0.94, 32.4], [-4.94, -1.16, 31.46], [-7.42, -2.19, 31.46], [-1.8, 5.7, 30.29], [-6.91, -0.07, 30.29], [-5.8, -2.49, 30.25], [-5.0, 0.48, 30.25], [-7.4, -2.19, 29.05], [-4.93, -1.15, 29.05], [-5.85, 0.98, 28.24], [-8.31, -0.07, 28.24], [-3.74, -0.25, 27.01], [-6.35, -1.13, 27.01], [-7.45, 1.27, 27.01], [-8.26, -1.69, 27.01], [-8.3, -0.09, 25.77], [-5.85, 0.97, 25.79], [-4.97, -1.14, 24.97], [-7.39, -2.21, 24.96], [-1.73, 5.63, 23.66], [-6.89, -0.1, 23.7], [-5.85, -2.43, 23.67], [-4.95, 0.51, 23.71], [-7.52, -2.25, 22.47], [-4.92, -1.11, 22.53], [-5.71, 1.1, 21.8], [-7.83, 0.01, 21.41], [-7.61, -3.6, 33.49], [-2.51, 2.18, 33.49], [-3.65, 4.68, 33.34], [-4.34, 1.58, 33.34], [-4.5, 3.26, 32.4], [-2.01, 4.27, 32.4], [-1.09, 2.17, 31.46], [-3.57, 1.14, 31.46], [-5.65, 2.37, 30.29], [-3.06, 3.27, 30.29], [-1.95, 0.84, 30.25], [-1.15, 3.81, 30.25], [-3.55, 1.14, 29.05], [-1.09, 2.19, 29.05], [-2.0, 4.31, 28.24], [-4.47, 3.27, 28.24], [-7.59, -3.58, 27.01], [-2.5, 2.2, 27.01], [-3.6, 4.6, 27.01], [-4.42, 1.64, 27.01], [-4.45, 3.29, 25.8], [-2.01, 4.35, 25.77], [-1.12, 2.19, 25.04], [-3.55, 1.16, 24.99], [-5.64, 2.41, 23.82], [-3.07, 3.32, 23.74], [-1.92, 0.77, 23.85], [-1.14, 3.75, 23.77], [-3.43, 1.24, 22.53], [-1.03, 2.05, 22.67], [-2.16, 3.75, 21.48], [-4.7, 3.37, 21.8], [-2.8, 6.4, 33.49], [-5.4, 5.52, 33.49], [-4.62, -1.99, 33.34], [-7.23, 4.91, 33.34], [-5.46, -3.41, 32.4], [-2.98, -2.39, 32.4], [-3.98, 5.5, 31.46], [-6.45, 4.47, 31.46], [-6.61, -4.3, 30.29], [-4.02, -3.4, 30.29], [-4.83, 4.18, 30.25], [-4.04, 7.15, 30.25], [-6.43, 4.47, 29.05], [-3.97, 5.52, 29.05], [-2.96, -2.35, 28.24], [-5.43, -3.4, 28.24], [-2.78, 6.42, 27.01], [-5.39, 5.54, 27.01], [-4.57, -2.07, 27.01], [-7.3, 4.98, 27.01], [-5.43, -3.39, 25.78], [-2.98, -2.36, 25.79], [-3.98, 5.56, 24.93], [-6.43, 4.5, 25.0], [-6.59, -4.29, 23.71], [-4.04, -3.35, 23.71], [-4.86, 4.25, 23.73], [-4.0, 7.17, 23.65], [-6.56, 4.56, 22.61], [-3.89, 5.53, 22.46], [-2.95, -2.33, 21.79], [-5.51, -3.31, 21.56], [-6.64, 3.06, 33.49], [-9.25, 2.18, 33.49], [-0.77, 1.34, 33.34], [-3.38, 8.24, 33.34], [-1.61, -0.08, 32.4], [-6.82, -5.73, 32.4], [-7.83, 2.17, 31.46], [-2.6, 7.81, 31.46], [-2.76, -0.96, 30.29], [-0.17, -0.07, 30.29], [-8.68, 0.84, 30.25], [-7.89, 3.81, 30.25], [-2.59, 7.81, 29.05], [-7.82, 2.19, 29.05], [-6.81, -5.69, 28.24], [-1.58, -0.07, 28.24], [-6.63, 3.08, 27.01], [-9.24, 2.2, 27.01], [-0.72, 1.27, 27.01], [-3.45, 8.31, 27.01], [-1.57, -0.09, 25.8], [-6.81, -5.66, 25.78], [-7.82, 2.18, 25.04], [-2.6, 7.74, 24.95], [-2.84, -0.97, 23.81], [-2.07, 9.82, 23.82], [-8.66, 0.81, 23.83], [-7.91, 3.8, 23.81], [-2.42, 7.65, 22.44], [-7.76, 2.13, 22.67], [-6.92, -5.97, 21.7], [-1.55, -0.2, 21.94]], "largest_force_eV_per_A": 0.019}, "run_times": ["structure search with the learned potential PET-MAD and D3 (191 atoms): 437 s on 16 vCPUs (AMD EPYC).", "r²SCAN+rVV10 relaxation of a slab in our DFT code, 7 runs (63 to 191 atoms): 81 to 1,079 s each on 16 vCPUs (AMD EPYC, Intel Xeon).", "r²SCAN+rVV10 single point of a slab in our DFT code, 3 runs (191 atoms): 334 to 539 s each on 60 vCPUs (AMD EPYC, Intel Xeon).", "r²SCAN+rVV10 single point of a slab in our DFT code, 4 runs (63 to 128 atoms): 155 to 326 s each on 16 vCPUs (AMD EPYC, Intel Xeon)."]}